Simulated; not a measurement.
{"property": "core-level binding energies and their shifts (XPS)", "surface": "bare CoSi₂(111), ending in a Si–Co–Si trilayer", "species": "SiH3(NSi2H6) (trisilylamine), after a reaction on the surface. It is split into H7NSi3 (bonded to the surface's Co and Si), H (bonded to the surface's Co) and H (bonded to the surface's Co and Si). Within the adsorbate 2 Si–H bonds opened.", "structure_from": "r²SCAN+rVV10 in our DFT code relaxed it, after a search with a learned potential. That search was for the whole adsorbate and met this product on the way, so other products may lie lower, and the barrier to it wasn't calculated. In that functional it lies at -3.82 eV from the clean slab and the free adsorbate.", "series": ["Core levels of the products of the adsorption of the monoaminosilanes on bare CoSi₂(111), ending in a Si–Co–Si trilayer, changing the amino group", "Core levels of the products of the adsorption of SiH3(NSi2H6) on bare silicides and aluminides, changing the compound"], "slab": "The slab was cut from the bulk crystal, with 3 Si–Co–Si trilayers. The lowest is held at the bulk's places. Here its cell has 57 Si, 27 Co, 9 H and N in all, on 1.10 nm², which makes 0.91 of the added species per nm².", "definition": "A binding energy is the energy that takes one electron out of that atom's core shell, with the other electrons relaxed and the nuclei held, as in the main line of an X-ray photoelectron spectrum (XPS). It counts from the Fermi level. For a shift from a gas, the clean face's work function is added. A shift is this line less the other, so that a positive one is a higher binding energy. Its initial-state part is the change in the depth of the shell's Kohn–Sham level without a hole, and its final-state part is the rest, which is negative where the hole is better screened. Satellites, multiplets and vibrations are left out.", "method": "Plane-wave PAW DFT in VASP 6.6.1, in r²SCAN, RPBE and PBEsol, all on that one structure, with a cutoff of 450 eV, real-space projectors, Gaussian smearing of 0.15 eV, a shifted 3×3 mesh, and the Coulomb kernel cut off across the vacuum. The PAW files are Si_GW, Co, H and N_GW. Each energy is the difference of two self-consistent total energies, with and without the hole (ΔSCF). The hole is spherical and has no spin, and the rest of the core is frozen. The runs have no spin. The electron goes to the Fermi level. Our own classical correction, for a charge and its mirror image with the calculated dipole, takes out the repulsion of the hole's periodic images. Charges are Bader's, from critic2, and count the hole's own. They're only a rough guide to a shift, since a hole makes its atom's basin swell, and the border between two atoms of one element moves easily. So a species' gain of Bader electrons overstates what the hole draws from the slab, most of all where its atom is bonded to the surface. A bond here is a distance within about 0.4 Å of the sum of two covalent radii. For H that is 0.3 Å, so a line's fragment may be named without an H that bridges to the surface.", "scale": "The calculation gives only differences, so each functional is made to match one measured line of each element, which no shift depends on: Si 2p3/2 at 107.1 eV in SiH4 gas (our estimate from the 107.3 eV that Ozaki et al., 2016 give for Si 2p, which we take for the doublet's centre); N 1s at 405.52 eV in NH3 gas (as given by Jana and Herbert, 2023); Co 2p3/2 at 778.06 eV from the Fermi level in CoTe₂ (as given by Shelke et al., 2025).", "known_errors": "Our lab check was on faces of metals, clean and with atoms or small molecules. r²SCAN missed 19 measured shifts of the substrate's own top atoms by 0.07 eV on average, or 20% of their mean size (RPBE by 0.06 eV and PBEsol by 0.06 eV), and by 0.1 at most, and had the right sign in 15 of the 15 of 0.2 eV or more. It missed 34 binding energies by 0.20 eV on average, or 0.05% (RPBE by 0.26 eV and PBEsol by 0.27 eV), and by 0.7 at most. In a change of those from one species or surface to another it missed by 0.29 eV, or 23% of the changes' mean size. That met our own marks. It had no case like this one, with such a species on this sort of substrate, so these values' errors may be larger. The scale of Co is set in a metallic crystal, and carries over to other materials less well. On such scales r²SCAN's binding energies of gases were off from measurements by -0.1 to +0.1 eV for Sn, -1.2 to -0.3 eV for Ti, -1.1 to -0.3 eV for Cr, +0.3 to +0.4 eV for Fe and +0.2 to +0.9 eV for Co (at most 0.3%), and no other element was tested. A distance between such a line and another element's has that error too, and shifts between like compounds should be surer. On the molecules by which we chose the PAW files, r²SCAN's shifts differed on average from those of all-electron PySCF, whose whole core relaxes, by 0.18 eV for Si (7%; 6 molecules; 0.11 eV in the final-state part alone), 0.04 eV for N (1%; 8 molecules; 0.02 eV in the final-state part alone) and 0.04 eV for Co (5%; 2 molecules; 0.17 eV in the final-state part alone). In tests on Al, Cu or Ru, a line moved by 0.02 eV on average and 0.07 at most with the holes twice as far apart, at the same coverage (6 holes, in PBEsol); by 0.01 eV on average and 0.02 at most with a finer k-mesh (6 holes, in PBEsol); by 0.04 eV on average and 0.14 at most with a cutoff of 600 eV and exact projectors (6 holes, in r²SCAN). At the top of a tall species the holes' distance moved one by 0.11 eV. No thicker slab of a metal was tested. No shift of a surface species from a free molecule was checked against measurements, and such a one also has the error of the face's vacuum level. The lines are for this coverage, and include the field of the species in the other cells. In three PBEsol tests outside metals, a quarter of the coverage moved a line by 0.14 to 0.37 eV, or 14 to 27% of the species' change to the vacuum level. A line also depends on its structure: bonds 0.02 Å shorter moved one molecule's Hf 4f by 0.22 eV.", "substrate": {"about": "Its own lines are of a hole in a supercell of 81 atoms of the bulk crystal, at the slab's calculated lattice. The scales' crystals have lattices of their own, so even a pure metal's line can differ a little from the one that sets its scale.", "binding_energy_eV": {"Co 2p3/2": {"r²SCAN": 778.54, "RPBE": 778.61, "PBEsol": 778.59}, "Si 2p3/2": {"r²SCAN": 99.39, "RPBE": 99.5, "PBEsol": 99.58}}, "clean_face's_work_function_eV": {"r²SCAN": 5.29, "RPBE": 5.06, "PBEsol": 5.2}, "work_function_with_the_species_in_r²SCAN_eV": 4.57}, "lines": [{"line": "Si 2p3/2", "atom": "Si1", "which_is": "Si in H7NSi3, bonded to 2 H and N, and to Co of the surface", "atoms_like_it_with_itself": 2, "bond_lengths_ang": {"H": [1.49, 1.49], "N": [1.86], "surface Co": [2.26]}, "height_over_the_clean_face's_outermost_heavy_atom_ang": 1.7, "binding_energy_eV": {"r²SCAN": 100.34, "RPBE": 100.36, "PBEsol": 100.39}, "shifts": [{"from": "the substrate's own line", "eV": {"r²SCAN": 0.95, "RPBE": 0.87, "PBEsol": 0.81}, "initial-state_part_in_r²SCAN_eV": 0.19, "final-state_part_in_r²SCAN_eV": 0.76}, {"from": "free SiH3(NSi2H6)'s Si bonded to 3 H and N", "eV": {"r²SCAN": -1.53, "RPBE": -1.66, "PBEsol": -1.52}, "initial-state_part_in_r²SCAN_eV": 1.29, "final-state_part_in_r²SCAN_eV": -2.82}], "in_r²SCAN": {"bader_charge_without_and_with_the_hole_e": [2.03, 1.24], "species'_gain_of_bader_electrons_with_the_hole": 1.03, "correction_for_the_hole's_images_already_included_eV": -0.02}}, {"line": "N 1s", "atom": "N2", "which_is": "N in H7NSi3, bonded to 3 Si, and to Si of the surface", "atoms_like_it_with_itself": 1, "bond_lengths_ang": {"Si": [1.78, 1.86, 1.86], "surface Si": [1.89]}, "height_over_the_clean_face's_outermost_heavy_atom_ang": 1.9, "binding_energy_eV": {"r²SCAN": 397.97, "RPBE": 397.99, "PBEsol": 398.15}, "shifts": [{"from": "free SiH3(NSi2H6)'s N bonded to 3 Si", "eV": {"r²SCAN": -0.61, "RPBE": -0.75, "PBEsol": -0.66}, "initial-state_part_in_r²SCAN_eV": 2.06, "final-state_part_in_r²SCAN_eV": -2.67}], "in_r²SCAN": {"bader_charge_without_and_with_the_hole_e": [-2.36, -1.82], "species'_gain_of_bader_electrons_with_the_hole": 0.69, "correction_for_the_hole's_images_already_included_eV": -0.02}}, {"line": "Si 2p3/2", "atom": "Si3", "which_is": "Si in H7NSi3, bonded to 3 H and N", "atoms_like_it_with_itself": 1, "bond_lengths_ang": {"H": [1.48, 1.48, 1.48], "N": [1.78]}, "height_over_the_clean_face's_outermost_heavy_atom_ang": 3.0, "binding_energy_eV": {"r²SCAN": 101.04, "RPBE": 101.04, "PBEsol": 101.0}, "shifts": [{"from": "the substrate's own line", "eV": {"r²SCAN": 1.65, "RPBE": 1.55, "PBEsol": 1.42}, "initial-state_part_in_r²SCAN_eV": 0.07, "final-state_part_in_r²SCAN_eV": 1.58}, {"from": "free SiH3(NSi2H6)'s Si bonded to 3 H and N", "eV": {"r²SCAN": -0.83, "RPBE": -0.98, "PBEsol": -0.91}, "initial-state_part_in_r²SCAN_eV": 1.18, "final-state_part_in_r²SCAN_eV": -2.01}], "in_r²SCAN": {"bader_charge_without_and_with_the_hole_e": [2.71, 1.95], "species'_gain_of_bader_electrons_with_the_hole": 0.62, "correction_for_the_hole's_images_already_included_eV": -0.08}}, {"line": "Co 2p3/2", "atom": "Co4", "which_is": "surface Co bonded to 7 Si, and to Si of the species", "atoms_like_it_with_itself": 2, "bond_lengths_ang": {"Si": "2.23 to 2.42", "species Si": [2.26]}, "height_over_the_clean_face's_outermost_heavy_atom_ang": -0.5, "binding_energy_eV": {"r²SCAN": 778.87, "RPBE": 778.9, "PBEsol": 778.88}, "shifts": [{"from": "the substrate's own line", "eV": {"r²SCAN": 0.33, "RPBE": 0.3, "PBEsol": 0.29}, "initial-state_part_in_r²SCAN_eV": 0.35, "final-state_part_in_r²SCAN_eV": -0.02}], "in_r²SCAN": {"bader_charge_without_and_with_the_hole_e": [-1.24, -0.92], "correction_for_the_hole's_images_already_included_eV": 0.0}}, {"line": "Si 2p3/2", "atom": "Si5", "which_is": "surface Si bonded to 3 Co and 2 Si, and to N of the species", "atoms_like_it_with_itself": 1, "bond_lengths_ang": {"Co": [2.23, 2.28, 2.28], "Si": [2.56, 2.56], "species N": [1.89]}, "height_over_the_clean_face's_outermost_heavy_atom_ang": 0.0, "binding_energy_eV": {"r²SCAN": 99.84, "RPBE": 99.9, "PBEsol": 99.97}, "shifts": [{"from": "the substrate's own line", "eV": {"r²SCAN": 0.45, "RPBE": 0.41, "PBEsol": 0.4}, "initial-state_part_in_r²SCAN_eV": 0.33, "final-state_part_in_r²SCAN_eV": 0.12}], "in_r²SCAN": {"bader_charge_without_and_with_the_hole_e": [1.09, 0.13], "correction_for_the_hole's_images_already_included_eV": 0.0}}, {"line": "Co 2p3/2", "atom": "Co6", "which_is": "surface Co bonded to H and 7 Si", "atoms_like_it_with_itself": 2, "bond_lengths_ang": {"H": [1.6], "Si": "2.24 to 2.40"}, "height_over_the_clean_face's_outermost_heavy_atom_ang": -0.5, "binding_energy_eV": {"r²SCAN": 778.53, "RPBE": 778.58, "PBEsol": 778.58}, "shifts": [{"from": "the substrate's own line", "eV": {"r²SCAN": -0.01, "RPBE": -0.02, "PBEsol": -0.02}, "initial-state_part_in_r²SCAN_eV": 0.12, "final-state_part_in_r²SCAN_eV": -0.13}], "in_r²SCAN": {"bader_charge_without_and_with_the_hole_e": [-0.92, -0.66], "correction_for_the_hole's_images_already_included_eV": 0.0}}, {"line": "Si 2p3/2", "atom": "Si7", "which_is": "surface Si bonded to H, 3 Co and 2 Si", "atoms_like_it_with_itself": 1, "bond_lengths_ang": {"H": [1.71], "Co": [2.2, 2.24, 2.24], "Si": [2.58, 2.58]}, "height_over_the_clean_face's_outermost_heavy_atom_ang": 0.0, "binding_energy_eV": {"r²SCAN": 99.19, "RPBE": 99.28, "PBEsol": 99.38}, "shifts": [{"from": "the substrate's own line", "eV": {"r²SCAN": -0.2, "RPBE": -0.21, "PBEsol": -0.19}, "initial-state_part_in_r²SCAN_eV": -0.04, "final-state_part_in_r²SCAN_eV": -0.16}], "in_r²SCAN": {"bader_charge_without_and_with_the_hole_e": [0.89, -0.19], "correction_for_the_hole's_images_already_included_eV": 0.0}}], "agreement_of_the_functionals": {"shifts_whose_sign_they_agree_on": 8, "shifts_whose_sign_they_disagree_on": 0, "other_shifts_within_0.1_eV_of_zero_in_one_or_more": 1, "their_mean_span": "0.10 eV, or 14% of the shifts' mean size"}, "clean_face's_top_atoms'_binding_energies_in_r²SCAN_eV": ["Si bonded to 3 Co and 3 Si, 0.0 Å deep: 98.54", "Co bonded to 7 Si, 0.7 Å deep: 778.24", "Si bonded to 4 Co and 3 Si, 1.4 Å deep: 99.23", "Si bonded to 4 Co, 2.9 Å deep: 99.33"], "structure": {"about": "In Å, with z along the outward normal. The atoms with lines are numbered, and the rest of the species and the slab's nearest atoms follow.", "cell_ang": [[11.259, 0.0, 0.0], [-5.629, 9.75, 0.0], [0.0, 0.0, 22.0]], "atoms": ["Si1 0.00 0.00 0.00", "N2 0.03 1.86 0.11", "Si3 1.20 2.55 1.26", "Co4 0.08 -0.28 -2.24", "Si5 0.19 1.95 -1.77", "Co6 1.98 -3.52 -2.27", "Si7 -1.73 5.17 -1.77", "H 1.16 -0.37 0.87", "H -1.19 -0.38 0.83", "Si -1.61 2.75 -0.01", "H -2.53 1.87 0.79", "H -1.39 3.92 0.89", "H 2.52 1.91 1.04", "H 1.28 4.01 1.05", "H 0.68 2.23 2.61", "H 2.63 -3.88 -0.85", "Co 0.09 6.22 -2.39", "Co 2.00 2.98 -2.55", "Si -1.79 -1.41 -1.78", "Co -1.79 2.99 -2.24", "Si 2.00 -1.34 -1.77", "Si 0.05 -4.62 -1.73", "Si 0.13 -2.46 -3.19", "Si -1.77 0.81 -3.16", "Si 1.98 -5.68 -3.19", "Si 3.86 -2.44 -3.22", "Si 1.97 0.79 -3.19", "Si 1.98 -3.52 -4.66", "Si 0.09 -0.28 -4.66", "H -3.07 -0.68 -0.87", "Si 0.10 4.06 -3.21", "Si -3.70 1.91 -1.79", "Si 3.86 1.90 -1.80", "Si 1.99 5.14 -1.81"]}, "run_times": ["the ground state of a slab in VASP, in PBEsol and then RPBE and then r²SCAN (94 atoms): 1,737 s on 16 vCPUs (AMD EPYC).", "a core hole of a slab in VASP, in PBEsol and then RPBE and then r²SCAN, 7 runs (94 atoms): 1,114 to 3,746 s each on 16 vCPUs (AMD EPYC, Intel Xeon)."]}